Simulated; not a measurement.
{"step": "SiH2F2* → SiH2F* + F*", "face": "Rh(111)", "about": "Part of a network of reactions for the thermal atomic layer deposition of Rh on itself. The slab was cut from the crystal at rev-vdW-DF2's lattice (a = 3.811 Å), and is 6.6 Å thick, with its lowest 50% of atoms held. In rev-vdW-DF2's tests of this slab with Cl, CO and an adatom, a finer k-mesh than the energies' moved an energy of adsorption by up to 0.01 eV (0.6%), a wider cell (where the site was the same) by 0.04 eV (2.1%), and more held layers by 0.06 eV (3.0%), where the percentages are of those energies' mean size. The clean slab has no moment in rev-vdW-DF2, but r²SCAN+rVV10 has a magnetic state that is 3 meV an atom lower, which isn't used.", "method": "Plane-wave PAW DFT in our DFT code. rev-vdW-DF2 made the structures and vibrations, from starts that learned potentials proposed, and r²SCAN+rVV10, optB88-vdW and RPBE are single points on those structures. optB88-vdW is close kin to rev-vdW-DF2, so their agreement shows little, and RPBE has no dispersion, so it binds large fragments too weakly. A star marks what is adsorbed. Each fragment is alone in its cell on a clean face, where a film that grows is crowded and rough. Energies are electronic, with no zero-point energy unless they say so. The slab is Rh64, with its lowest 32 atoms held, in a cell of 1.01 nm² by 25 Å, with a dipole correction. Its k-mesh is 2×2 shifted for structures and 3×3 shifted for energies, which are extrapolated from a Gaussian smearing of 0.2 eV. Each energy had a search for lower electronic states. rev-vdW-DF2's also tested for a magnet, and the other methods have spin only where it found one. Wavenumbers are with the slab held still, so by the reduced mass the stretch of a bond to one of its atoms is too low, by up to about half where that atom is much the lighter. Reactants and products are each at their lowest found, and apart, from runs that aren't among those timed here. For a metal complex that any cycle doses, a whole silane, H2, O2, O3 and N2O, that is only among the forms in which it lands from the gas. Free molecules and solids were relaxed in rev-vdW-DF2 too, in cells and meshes of their own, and each method has one cutoff for them and the slab. Atoms count as bonded within 1.22 times the sum of their covalent radii plus 0.1 Å, and hollows of different stacking aren't told apart.", "search": "The learned potential PET-MAD began 36 scans and 80 guesses with the bonds half made, and refined the lowest. Another learned potential climbed from 32 copies of the lowest tops. DFT tried 4 of the lowest paths, and a lower one may exist. Moves between sites and conformers are taken to be faster than the step. One calculator jumped between all these structures, which is the likely cause of any warning on its trajectory's energy.", "known_errors": ["Against 15 barriers of small molecules on Ru, Rh, Ir and NiAl, derived from measurements (three are those of functionals that match molecular beams, one of them RPBE), the mean absolute error was 0.41 eV (46% of the mean size) in rev-vdW-DF2, 0.50 (55%) in r²SCAN+rVV10, 0.35 (39%) in optB88-vdW and 0.16 (18%) in RPBE. On average rev-vdW-DF2 put the 7 from the gas 0.56 eV (77%) too low, the 5 splittings on the surface 0.29 eV (31%) too low and the 3 recombinations 0.28 eV (22%) too high. In rev-vdW-DF2, 29 differences between them of over 0.2 eV (0.87 on average) were 58% off, and 86% had the right sign. So rev-vdW-DF2 missed our pass mark (0.2 eV and 25%, with differences under 50% off and 85% right in sign). RPBE met it. Trends between faces are barely tested. No measured case had a halogen, a precursor or a large ligand, or was on Mo or a silicide.", "A random 162 steps were searched again on PET-MAD alone, about three times as hard and from another seed. In rev-vdW-DF2 its top was over 0.1 eV lower (about 14% of a typical barrier) in 24, and that much higher in 11. Only 10 of the lower ones were converged saddles that lead to the products, and those were at most 0.5 eV lower.", "As a test of the program alone, VASP made r²SCAN+rVV10 single points on the same structures for 1099 steps of smaller fragments without spin. Its barriers differed from our DFT code's by a mean 0.004 eV (0.6% of their mean size), and by at most 0.03."], "outcome": "On the lowest proposed path DFT couldn't converge this step's saddle, so the barrier is only an estimate, which may be too high or too low. The top is no stationary point: DFT relaxed it with its reacting coordinates held where PET-MAD's path was highest, and with springs on any other bond within the adsorbate that was about to part. Its distances from the slab were held too, as a first relaxation slid away from that point or was otherwise unsound. ", "in_rev-vdW-DF2": {"apart": {"F*": "F to 3 Rh", "SiH2F*": "Si to 1 Rh"}, "at_the_top": {"bonds_to_the_slab_Å": "none, and the nearest contact is 3.09 Å", "own_bonds_Å": {"F1–Si2": 1.6, "Si2–H3": 1.48, "Si2–H4": 1.48, "Si2–F5": 1.6}, "bader_charge_e": -0.06, "bader_charges_e": {"F1": -0.87, "Si2": 2.99, "H3": -0.65, "H4": -0.66, "F5": -0.87}, "work_function_eV": {"clean": 5.43, "with_it": 4.88}, "largest_move_of_a_slab_atom_Å": 0.01, "wavenumbers_cm-1": "44i 24i 21 48 62 77 298 669 691 820 851 913 942 2210 2230", "structure_Å": "F1 0.00 0.00 2.89; Si2 -1.42 -0.25 3.58; H3 -1.30 0.07 5.02; H4 -1.87 -1.62 3.27; F5 -2.43 0.80 2.91"}}, "notes": ["SiH2F2* has no energy, as it relaxed to SiHF2* + H*."], "doubts": ["Some of these results are doubtful; see the notes after them."], "notes_on_the_results": {"doubts": ["On PET-MAD the molecule broke as it landed in 99 of 112 tries, so it probably also has a faster way to split than this one."]}, "run_times": ["a search for a fragment's poses with the learned potential PET-MAD (69 atoms): 1,060 s on 16 vCPUs (Intel Xeon).", "a search for a step's saddles with the learned potential PET-MAD (69 atoms): 2,594 s on 16 vCPUs (AMD EPYC).", "rev-vdW-DF2 search for a saddle and its ends in our DFT code, with the learned potential PET-MAD choosing the steps (69 atoms): 3,920 s on 16 vCPUs (Intel Xeon).", "rev-vdW-DF2 relaxation of a slab in our DFT code (64 atoms): 27 s on 16 vCPUs (AMD EPYC).", "rev-vdW-DF2 single point on a slab in our DFT code, with a search for lower electronic states, 3 runs (64 to 69 atoms): 18 to 1,248 s each on 16 vCPUs (AMD EPYC, Intel Xeon).", "r²SCAN+rVV10 single point on a slab in our DFT code, with a search for lower electronic states, 2 runs (64 to 69 atoms): 101 to 535 s each on 16 vCPUs (AMD EPYC, Intel Xeon).", "optB88-vdW single point on a slab in our DFT code, with a search for lower electronic states, 2 runs (64 to 69 atoms): 40 to 58 s each on 16 vCPUs (AMD EPYC).", "RPBE single point on a slab in our DFT code, with a search for lower electronic states, 2 runs (64 to 69 atoms): 29 to 58 s each on 16 vCPUs (AMD EPYC, Intel Xeon).", "searches for saddles and their ends with a learned potential, and not DFT (69 atoms): 13 s on one shared H100.", "rev-vdW-DF2 relaxation of a held top in our DFT code, with the learned potential PET-MAD choosing the steps (69 atoms): 112 s on 16 vCPUs (AMD EPYC).", "rev-vdW-DF2 force constants of an adsorbate by finite differences in our DFT code (69 atoms): 353 s on 16 vCPUs (AMD EPYC)."]}